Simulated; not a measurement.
{"formula": "Sc4SbSe2", "space_group": "Cmcm", "property": "plasma frequency and Fermi velocity", "method": {"name": "r²SCAN", "program": "The DFT code and BoltzTraP2 26.3.1", "known_error": "In our tests on 28 metals, its plasma frequencies missed the measured ones by 13% in the median and were mostly too high, most of all in the magnets Fe and FeSn, at 1.7 and 2.6 times the measured."}, "notes": ["BoltzTraP2 interpolated the bands from 339 irreducible k-points. The sums over the Fermi surface are at 300 K, without spin–orbit coupling. The plasma frequency is Drude's, unscreened. All electrons are taken to have one mean free path λ, which isn't calculated. Correlations that make electrons heavier are left out."], "values": {"plasma_frequency_eV": 2.08, "rms_fermi_velocity_1e5_m_per_s": 2.41, "resistivity_times_mean_free_path_1e-16_ohm_m2": 29.8, "lowest_plasma_frequency_eV": 1.81, "highest_plasma_frequency_eV": 2.28, "resistivity_times_mean_free_path_along_best_axis_1e-16_ohm_m2": 24.5, "resistivity_times_mean_free_path_along_worst_axis_1e-16_ohm_m2": 42.5}, "structure": {"cell": {"a": 3.904, "b": 12.578, "c": 12.69}, "sites": [["Sc", "4a", 0, 0, 0], ["Sc", "4c", 0, 0.4341, 0.25], ["Sc", "8f", 0, 0.2675, 0.6245], ["Sb", "4c", 0, 0.1036, 0.25], ["Se", "8f", 0, 0.3645, 0.058]], "relaxed_in": "r²SCAN", "starting_structure": "a calculated one from the Alexandria database"}, "ground_state": {"method": "r²SCAN", "program": "dft", "energy_above_hull_meV_per_atom": 65, "magnetic_order": "none"}, "notes_on_the_results": {"notes": ["The plasma frequency is 2.28 eV along b, 2.13 along a and 1.81 along c, with a root mean square of 2.08. On their own k-mesh, these sums have 0.63 states per eV and atom at the Fermi level.", "The resistivity times λ is 24.5 × 10⁻¹⁶ Ω m² along b, 27.7 along a and 42.5 along c, with a harmonic mean of 29.8."]}, "run_times": {"this_property": ["r²SCAN single point with band energies, 5 runs (14 atoms, 180 k-points): from 16 s (bands at 54 k-points) to 30 s (bands at 320 k-points) on 16 vCPUs (AMD EPYC), summing to 2.0 min.", "BoltzTraP2, band interpolation and Boltzmann transport, 3 runs (14 atoms): from 3 s (7 bands, 54 irreducible k-points) to 3 s (8 bands, 339 irreducible k-points) on 4 vCPUs (Intel Xeon), summing to 9 s.", "Together these used 33 vCPU-minutes."]}}